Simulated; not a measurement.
{"formula": "SrLaMgTaO6", "space_group": "Pc", "property": "a calculation that gave no result", "of": {"calculation": "band gap's change with temperature"}, "method": {"name": "the non-adiabatic theory of Allen, Heine and Cardona, with r²SCAN's electrons and harmonic phonons from displaced atoms in a supercell", "program": "VASP 6.6.1, and our DFT code for the ground state and the response to a field"}, "notes": ["The remaining notes are on the crystal's structure and ground state.", "In a wide-gap oxide of Ti, V, Nb, Ta, Mo or W, the gap in r²SCAN is typically 0 to 15% below the measured edge of absorption, by our tests."], "structure": {"cell": {"a": 5.629, "b": 5.666, "c": 9.751, "beta": 125.24}, "sites": [["Sr", "2a", 0, 0.2248, 0], ["La", "2a", 0.4856, 0.2854, 0.4982], ["Mg", "2a", 0.2448, 0.248, 0.7501], ["Ta", "2a", 0.7448, 0.247, 0.2497], ["O", "2a", 0.0004, 0.4804, 0.7882], ["O", "2a", 0.068, 0.0427, 0.2914], ["O", "2a", 0.4407, 0.4652, 0.2169], ["O", "2a", 0.5013, 0.0345, 0.7092], ["O", "2a", 0.5651, 0.2691, 0.0067], ["O", "2a", 0.9074, 0.2355, 0.4943]], "relaxed_in": "r²SCAN", "starting_structure": "a calculated one from the Materials Project"}, "ground_state": {"method": "r²SCAN", "program": "our DFT code", "energy_above_hull_meV_per_atom": 0, "magnetic_order": "none"}, "notes_on_the_results": {"notes": ["In VASP's runs for the vibrations, its electrons didn't reach self-consistency within our tolerance and number of steps."]}, "run_times": {"this_calculation": ["Our DFT code, r²SCAN single point (20 atoms, 36 k-points): 13 s on 4 vCPUs (Intel Xeon).", "Our DFT code, r²SCAN single point, 7 runs (20 atoms, 150 k-points): 10 to 32 s each on 16 vCPUs, summing to 2.1 min.", "Our DFT code, r²SCAN DFPT permittivity and Born charges with their ground state (20 atoms, 36 k-points, further k-points of its own for the field's response): 15 s on 16 vCPUs (AMD EPYC).", "The learned potential PET-MAD, relaxation, and quasi-harmonic phonons in supercells (20-atom unit cell): 3.3 min on 16 vCPUs (AMD EPYC).", "Our DFT code, r²SCAN single point with band energies, 7 runs (20 atoms, 36 k-points, bands at 58 k-points): 14 to 29 s each on 16 vCPUs (Intel Xeon), summing to 2.4 min.", "The learned potential PET-OMat, relaxation, and quasi-harmonic phonons in supercells (20-atom unit cell): 3.1 min on 16 vCPUs (AMD EPYC)."]}}